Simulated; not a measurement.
{"formula": "KTlO2", "space_group": "R-3m", "property": "Seebeck coefficient against doping and temperature", "of": {"carriers": "holes"}, "method": {"name": "Boltzmann equation at a constant relaxation time, on r²SCAN's bands with spin–orbit coupling", "program": "Our DFT code and BoltzTraP2 26.3.1", "known_error": "In our only tests with gaps over 1 eV in r²SCAN, on three oxides and TiCoSb, whose gaps reach 2.2 eV, it fell short of all 14 measured coefficients, typically by a third."}, "notes": ["BoltzTraP2 interpolated the bands from 236 k-points that symmetry leaves distinct, and misses further points near the edges by about 1 meV.", "Each mass is that of one parabolic band with as many holes and the same conductivity or Seebeck coefficient.", "The values without an axis are for grains of all orientations side by side.", "While one sign of carrier conducts, the coefficient depends on how the relaxation time changes with energy, and not on its length. The second set of values has scattering in proportion to the density of states, which in doped crystals missed measurements by more, nearly always falling short, and sometimes had the wrong sign.", "Doping only moves the Fermi level in the static crystal's bands, which is crude at 10²¹ per cm³. Phonon drag and polarons are left out, and whether the crystal can be so doped or so heated isn't calculated.", "The remaining notes are on the crystal's structure and ground state.", "The gap in r²SCAN is typically 20 to 30% too narrow, by our tests."], "caution": "Some of these results are doubtful; see the notes after them.", "values": {"net_doping_per_cm3": [1e+18, 1e+19, 1e+20, 1e+21], "seebeck_coefficient_microvolt_per_K": {"300 K": [720, 523, 339, 187], "600 K": [848, 649, 452, 260], "900 K": [782, 692, 495, 298]}, "seebeck_coefficient_with_scattering_by_density_of_states_microvolt_per_K": {"300 K": [532, 335, 155, 57], "600 K": [710, 512, 317, 149], "900 K": [-634, 508, 405, 220]}, "seebeck_coefficient_by_axis_microvolt_per_K": {"a": {"300 K": [720, 523, 340, 189], "600 K": [849, 651, 453, 261], "900 K": [799, 691, 494, 297]}, "c": {"300 K": [717, 520, 333, 169], "600 K": [835, 637, 439, 248], "900 K": [651, 698, 502, 308]}}, "conductivity_over_relaxation_time_1e18_per_ohm_m_s": {"300 K": [0.013, 0.13, 1.3, 12], "600 K": [0.0093, 0.093, 0.92, 8.8], "900 K": [0.0077, 0.072, 0.72, 7.0]}, "conductivity_over_relaxation_time_by_axis_1e18_per_ohm_m_s": {"a": {"300 K": [0.017, 0.17, 1.7, 15], "600 K": [0.012, 0.12, 1.2, 12], "900 K": [0.01, 0.096, 0.96, 9.3]}, "c": {"300 K": [0.0049, 0.049, 0.48, 4.3], "600 K": [0.0031, 0.031, 0.31, 2.9], "900 K": [0.0027, 0.024, 0.24, 2.3]}}, "undoped_seebeck_coefficient_microvolt_per_K": {"900 K": -556}, "undoped_seebeck_coefficient_with_scattering_by_density_of_states_microvolt_per_K": {"900 K": -658}, "undoped_seebeck_coefficient_by_axis_microvolt_per_K": {"a": {"900 K": -526}, "c": {"900 K": -642}}, "undoped_conductivity_over_relaxation_time_1e18_per_ohm_m_s": {"900 K": 0.0065}, "undoped_conductivity_over_relaxation_time_by_axis_1e18_per_ohm_m_s": {"a": {"900 K": 0.0072}, "c": {"900 K": 0.0049}}, "undoped_carriers_of_each_sign_per_cm3": {"900 K": 7.9e+16}, "fermi_level_below_the_valence_band_top_eV": {"300 K": [-0.12, -0.06, 0.0, 0.07], "600 K": [-0.35, -0.23, -0.11, 0.01], "900 K": [-0.6, -0.42, -0.25, -0.06]}, "conductivity_mass_in_electron_masses": {"300 K": [2.1, 2.1, 2.2, 2.4], "600 K": [3.0, 3.0, 3.0, 3.2], "900 K": [3.9, 3.9, 3.9, 4.0]}, "seebeck_mass_in_electron_masses": {"300 K": [5.8, 5.8, 6.5, 8.6], "600 K": [7.8, 7.8, 7.8, 7.9], "900 K": [7.3, 7.3, 7.3, 7.2]}, "highest_power_factor_over_relaxation_time_1e10_W_per_m_K2_s": {"300 K": 41, "600 K": 59, "900 K": 62}, "doping_at_that_power_factor_per_cm3": {"300 K": 1e+21, "600 K": 1e+21, "900 K": 1e+21}, "seebeck_coefficient_at_that_power_factor_microvolt_per_K": {"300 K": 187, "600 K": 260, "900 K": 298}, "gap_of_these_bands_eV": 1.25}, "structure": {"cell": {"a": 3.449, "c": 18.302}, "sites": [["K", "3a", 0, 0, 0], ["Tl", "3b", 0, 0, 0.5], ["O", "6c", 0, 0, 0.232]], "relaxed_in": "r²SCAN", "starting_structure": "a calculated one from the Materials Project"}, "ground_state": {"method": "r²SCAN", "program": "our DFT code", "energy_above_hull_meV_per_atom": 0, "magnetic_order": "none"}, "repeats": [{"of": "Boltzmann transport at a constant relaxation time", "report": ["It rests on VASP's bands in r²SCAN, with spin–orbit coupling. Only the bands were repeated. Any amount by which they were moved apart is set by the first code's gaps, and is unchecked. The interpolation, the sums and what is assumed of the scattering are the same for both codes.", "The bands then have a gap of 1.25 eV.", "At the same dopings, the Seebeck coefficients in μV/K are 722, 525, 341 and 187 at 300 K; 848, 650, 452 and 260 at 600 K; 780, 692, 495 and 298 at 900 K.", "Undoped, the coefficient is −555 at 900 K.", "The doped conductivities over the relaxation time, in 10¹⁸/(Ω m s), are 0.013, 0.13, 1.3 and 12 at 300 K; 0.0093, 0.093, 0.92 and 8.8 at 600 K; 0.0077, 0.072, 0.72 and 7.0 at 900 K."], "run_times": {"this_calculation": ["BoltzTraP2, band interpolation and Boltzmann transport (4 atoms, 6 bands, 236 irreducible k-points): 6 s on 4 vCPUs (AMD EPYC).", "BoltzTraP2, band interpolation and search for valleys (4 atoms, 6 bands, 236 irreducible k-points): 5 s on 4 vCPUs (AMD EPYC)."]}}], "notes_on_the_results": {"notes": ["The undoped crystal's own electrons and holes change the coefficient by 10 μV/K or more up to 10¹⁸ per cm³ at 900 K, and the second set's often at heavier doping and lower temperature too. Those values hang on the gap, and on giving electrons and holes the same relaxation time. r²SCAN usually makes a gap too narrow. HSE06 gives these bands a gap of 2.04 eV.", "The bands have a gap of 1.25 eV, against a gap of 1.30 eV without spin–orbit coupling.", "Within 0.3 eV of their top, the valence bands have maxima at the zone-boundary point k = (0, 0, 1.5) (one valley), at the zone-boundary point k = (0.5, 0, 0.5) (3 valleys, 0.06 eV lower), at the zone-boundary point k = (0, 0, 1.5) (one valley, 0.10 eV lower) and at the zone-boundary point k = (0.5, 0, 0.5) (3 valleys, 0.28 eV lower). Here k is in the reciprocal axes of the conventional cell. Valleys with a barrier of under 15 meV between them count as one.", "The undoped values hang on the gap, and the coefficient above all on the assumption that electrons and holes have the same relaxation time. At 900 K they hold only for a perfect crystal, since a real one's defects can outnumber so few carriers. At 300 and 600 K the gap is too wide for the sums to give them.", "The highest power factor is sought among the dopings of 10¹⁷ to 10²¹ per cm³ that give the coefficient the carriers' own sign, and leave the Fermi level within 0.5 eV of the gap. At 300, 600 and 900 K it is still rising at one of those limits."]}, "run_times": {"this_property": ["Our DFT code, r²SCAN+SOC single point with band energies, 2 runs (4 atoms, 196 k-points): 11 s (bands at 18 k-points) and 18 s (bands at 80 k-points) on 4 vCPUs (Intel Xeon).", "Our DFT code, r²SCAN+SOC single point with band energies (4 atoms, 196 k-points, bands at 174 k-points): 10 s on 16 vCPUs (Intel Xeon).", "BoltzTraP2, band interpolation and Boltzmann transport (4 atoms, 6 bands, 236 irreducible k-points): 8 s on 4 vCPUs (AMD EPYC).", "BoltzTraP2, band interpolation and search for valleys (4 atoms, 6 bands, 236 irreducible k-points): 6 s on 4 vCPUs (AMD EPYC).", "Together these used 5.5 vCPU-minutes."]}}